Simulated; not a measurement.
{"formula": "Ir2HfGa", "space_group": "I4/mmm", "property": "Bader charges", "method": {"name": "r²SCAN, with Bader's analysis of the density", "program": "our DFT code", "known_error": "In our tests on over 100 crystals, our DFT code's and VASP's mean charges of an element differed by 0.01 e in the median, and by about 0.3 e at most, in perchlorates, where our DFT code's match a calculation with all the electrons."}, "notes": ["A Bader charge is not an oxidation state: in a salt it's usually smaller, and in an alloy it also counts how the atoms share the space.", "Our own script averages the atoms' charges, and gives any maximum of the density on a bond between two like atoms of a non-metal or metalloid to those atoms.", "Electrons between the atoms, as in an electride, count as an atom's unless the density has a maximum there.", "The values leave out spin–orbit coupling."], "values": {"mean_charges_e": {"Ir": -1.19, "Hf": 1.83, "Ga": 0.55}, "mean_basin_volumes_Å3": {"Ir": 19.6, "Hf": 11.4, "Ga": 11.7}}, "structure": {"cell": {"a": 4.189, "c": 7.102}, "sites": [["Ir", "4d", 0, 0.5, 0.25], ["Hf", "2a", 0, 0, 0], ["Ga", "2b", 0, 0, 0.5]], "relaxed_in": "r²SCAN", "starting_structure": "a calculated one from the Open Quantum Materials Database"}, "ground_state": {"method": "r²SCAN", "program": "our DFT code", "energy_above_hull_meV_per_atom": 0, "magnetic_order": "none"}, "run_times": {"this_property": ["Our DFT code, r²SCAN single point with Bader charges (4 atoms, 3,456 k-points): 23 s on 4 vCPUs (AMD EPYC)."]}}